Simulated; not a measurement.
{"formula": "TiAuSn", "space_group": "P6_3mc", "property": "relaxed structure and formation energy", "method": {"name": "r²SCAN", "program": "our DFT code", "known_error": "On alloys and other crystals with few anions or none in our tests, it missed measured formation enthalpies by 0.05 eV per atom and volumes by 1.5% on average. Its competing phases and elements may have used any of our builds. Put on one zero, their energies agreed within 0.13 meV per atom in nine of ten, but about one magnetic run in fifty ended in another state."}, "notes": ["The values with spin–orbit coupling rest on a further run, with no atom moved and the spins started along c. All the others leave it out. In our tests on six compounds, our DFT code and VASP differed by 0.01 eV per atom on average in the coupling's effect on the formation energy.", "The hull is built from a list of measured and predicted phases of these elements, in the same method. Most of those were relaxed by a learned potential and then loosely by DFT, which in a few left the potential's cell as it was.", "In our tests the cohesive energies of 22 transition metals missed by 0.4 eV per atom on average, and a compound carries its elements' errors in proportion.", "The states at the Fermi level are averaged over about 0.1 eV.", "The formation energy is relative to ω-Ti (lower in r²SCAN than its usual form), fcc Au and grey Sn.", "Our list of phases has no other structure of this formula, so none was compared.", "r²SCAN puts grey tin, the reference for Sn, about 0.1 eV per atom too far below white tin, the metal (against the real difference in Mehl et al., arXiv:2010.07168). So a metal's formation energy can be about 0.1 eV too high for each Sn atom, as our fit to measured intermetallics also finds, with a wide scatter. That changes its energy above the hull only where elemental Sn is a competing phase.", "r²SCAN can give a metal moments that are too large, or that the real one lacks, and can choose the wrong order."], "caution": "Some of these results are doubtful; see the notes after them.", "values": {"formation_energy_eV_per_atom": -0.259, "energy_above_hull_meV_per_atom": 112, "cohesive_energy_eV_per_atom": 4.05, "band_gap_eV": 0.0, "states_at_fermi_level_per_eV_per_atom": 0.28, "unenhanced_sommerfeld_coefficient_mJ_per_K2_per_mol_of_atoms": 0.66, "density_g_per_cm3": 10.23, "volume_Å3_per_atom": 19.67, "magnetic_order": "antiferromagnetic", "kind_of_order_is_decided_in_this_method": true, "net_moment_μB_per_formula_unit": 0.0, "formation_energy_with_spin_orbit_eV_per_atom": -0.279, "band_gap_with_spin_orbit_eV": 0.0, "states_at_fermi_level_with_spin_orbit_per_eV_per_atom": 0.32, "dimensions_of_bonding": 3, "is_polar": true, "nearest_neighbours_Å": {"Au–Sn": 2.69, "Ti–Au": 2.9}, "neighbours": {"Ti": "6 Au (3 at 2.90 and 3 at 3.34 Å), 6 Sn (3 at 3.05 and 3 at 3.15 Å) and 2 Ti at 3.27 Å", "Au": "4 Sn (3 at 2.69 and 1 at 2.75 Å) and 6 Ti (3 at 2.90 and 3 at 3.34 Å)", "Sn": "4 Au (3 at 2.69 and 1 at 2.75 Å) and 6 Ti (3 at 3.05 and 3 at 3.15 Å)"}, "lowest_mixture_of_other_formulas": [{"formula": "TiAu2", "space_group": "Cmcm", "share_of_atoms": 0.5, "formation_energy_eV_per_atom": -0.489, "structure_is_from": "our own calculations"}, {"formula": "Ti2Sn3", "space_group": "Cmce", "share_of_atoms": 0.417, "formation_energy_eV_per_atom": -0.303, "structure_is_from": "the Materials Project"}, {"formula": "Sn", "share_of_atoms": 0.083}], "energy_above_that_mixture_meV_per_atom": 112}, "structure": {"cell": {"a": 4.566, "c": 6.536}, "sites": [["Ti", "2a", 0, 0, 0], ["Au", "2b", "1/3", "2/3", 0.1857], ["Sn", "2b", "1/3", "2/3", 0.7645]], "relaxed_in": "r²SCAN", "before_relaxation": {"source": "a guess, made by putting other elements into a known structure and scaling its cell", "space_group": "P6_3mc", "cell": {"a": 4.578, "c": 6.264}, "sites": [["Ti", "2a", 0, 0, 0], ["Au", "2b", "1/3", "2/3", 0.2188], ["Sn", "2b", "1/3", "2/3", 0.7551]]}}, "notes_on_the_results": {"notes": ["DFT reaches this structure both by itself and after a learned potential has taken the relaxation's first steps. No distortion of lower symmetry was looked for, except any that an order of spins or orbitals brings, so the crystal may be unstable against one.", "The relaxed crystal is itself among the listed phases, one built by analogy.", "In its magnetic order, a distortion strains the crystal by up to 0.5% and shifts atoms by up to 0.01 Å, which is averaged out in the structure that is given.", "It has no gap, as the valence and conduction bands overlap, by at least 0.29 eV.", "With spin–orbit coupling it has no gap, as the valence and conduction bands overlap by at least 0.27 eV. Without it there is none, as they overlap by at least 0.29 eV. The two overlaps come from different k-points, so a change in them needn't all be the coupling's."]}, "run_times": {"relaxation_and_ground_state": ["The learned potential PET-MAD, first guess at the structure, which DFT may not use (6 atoms): 13 s on 4 vCPUs (AMD EPYC).", "Our DFT code, r²SCAN single point, 10 runs (spin-polarised): from 14 s (6 atoms, 100 k-points) to 99 s (6 atoms, 968 k-points) on 4 vCPUs (AMD EPYC), summing to 7.5 min.", "Our DFT code, r²SCAN relaxation, 4 runs (spin-polarised, 6 steps): from 14 s (6 atoms, 384 k-points) to 43 s (12 atoms, 160 k-points) on 16 vCPUs (AMD EPYC), summing to 2.3 min.", "Our DFT code, r²SCAN relaxation, 3 runs (6 atoms): from 22 s (180 k-points, spin-polarised, 4 steps) to 26 s (384 k-points, 8 steps) on 4 vCPUs (AMD EPYC), summing to 70 s.", "Our DFT code, r²SCAN relaxation, 2 runs (6 atoms, 384 k-points, spin-polarised): 45 s (7 steps) and 59 s (6 steps) on 16 vCPUs (AMD EPYC).", "Our DFT code, r²SCAN single point, 10 runs: from 8 s (6 atoms, 384 k-points, light settings) to 32 s (12 atoms, 192 k-points, spin-polarised, light settings) on 4 vCPUs (AMD EPYC), summing to 2.7 min.", "Our DFT code, r²SCAN single point, 15 runs (12 atoms, spin-polarised): from 14 s (192 k-points, light settings) to 43 s (400 k-points) on 16 vCPUs (AMD EPYC), summing to 5.7 min.", "Our DFT code, r²SCAN single point with band energies, 3 runs (12 atoms, 400 k-points, spin-polarised): from 30 s (bands at 10 k-points) to 63 s (bands at 176 k-points) on 16 vCPUs (AMD EPYC), summing to 2.1 min.", "Our DFT code, r²SCAN single point with density of states (12 atoms, 108 k-points, 864-point k-mesh for the density of states, spin-polarised): 36 s on 16 vCPUs (AMD EPYC).", "Our DFT code, r²SCAN+SOC single point with density of states (12 atoms, 108 k-points, 864-point k-mesh for the density of states): 92 s on 16 vCPUs (AMD EPYC).", "Our DFT code, r²SCAN+SOC single point with band energies (12 atoms, 108 k-points, bands at 14 k-points): 32 s on 16 vCPUs (AMD EPYC).", "Together these used 4.6 vCPU-hours."]}}